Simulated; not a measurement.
{"fragment": "COH", "formula": "CHO", "face": "η₂-CuAl(001)", "about": "Part of a network of reactions for the thermal atomic layer deposition of CuAl on itself. The slab was cut from the crystal at rev-vdW-DF2's lattice (a = 12.064, b = 4.085, c = 6.914 Å), and is 11.3 Å thick, with its lowest 70% of atoms held and Al and Cu outermost. That cell is monoclinic, with β = 124.9°. In rev-vdW-DF2 it had the lowest surface energy of 43 endings of 6 low-index faces that aren't polar, each in its smallest cell, at chemical potentials midway between those of the film's equilibria with its two neighbouring solids. In rev-vdW-DF2's tests of this slab with Cl, CO and an adatom, a finer k-mesh than the energies' moved an energy of adsorption by up to 0.02 eV (1.6%), a wider cell (where the site was the same) by 0.01 eV (1.1%), and more held layers by 0.05 eV (3.6%), where the percentages are of those energies' mean size. The film is taken to be this form of the crystal, though it may grow in another, or be amorphous.", "method": "Plane-wave PAW DFT. rev-vdW-DF2 made the structures and vibrations, from starts that learned potentials proposed, and r²SCAN+rVV10, optB88-vdW and RPBE are single points on those structures. optB88-vdW is close kin to rev-vdW-DF2, so their agreement shows little, and RPBE has no dispersion, so it binds large fragments too weakly. A star marks what is adsorbed. Each fragment is alone in its cell on a clean face, where a film that grows is crowded and rough. Energies are electronic, with no zero-point energy unless they say so. The slab is Al60Cu55, with its lowest 80 atoms held, in a cell of 1.23 nm² by 27.5 Å, with a dipole correction. Its k-mesh is 2×2 shifted for structures and 3×3 shifted for energies, which are extrapolated from a Gaussian smearing of 0.2 eV. Each energy had a search for lower electronic states. rev-vdW-DF2's also tested for a magnet, and the other methods have spin only where it found one. Free molecules and solids were relaxed in rev-vdW-DF2 too, in cells and meshes of their own, and each method has one cutoff for them and the slab. Atoms count as bonded within 1.22 times the sum of their covalent radii plus 0.1 Å, and hollows of different stacking aren't told apart. Wavenumbers are with the slab held still, so by the reduced mass the stretch of a bond to one of its atoms is too low, by up to about half where that atom is much the lighter.", "search": "The learned potential PET-MAD relaxed 40 starts, which were made by docking it at random sites. It then tried 16 changes to the lowest. Another learned potential relaxed 96 more starts. DFT relaxed 5 of the proposed structures.", "known_errors": ["Against 9 binding energies of H, O and small molecules on Ru, Rh and Ir, derived from measurements, the mean absolute error was 0.33 eV (29% of the mean size) in rev-vdW-DF2, 0.49 (43%) in r²SCAN+rVV10, 0.33 (29%) in optB88-vdW and 0.29 (25%) in RPBE. In rev-vdW-DF2, all of them were too strong. RPBE's error is mostly that of NH₃ and two alkanes, which it binds too weakly or not at all. In rev-vdW-DF2, 7 differences between them of over 0.2 eV (0.61 on average) were 25% off, and 100% had the right sign. So rev-vdW-DF2 missed our pass mark (0.2 eV and 25%, with differences under 50% off and 85% right in sign). Trends between faces are barely tested. No measured case had a halogen, a precursor or a large ligand, or was on Mo or a compound.", "A random 75 early fragments were searched again, about three times as hard and from another seed. In rev-vdW-DF2 that found a state over 0.1 eV lower (3% of a mean formation energy) in 6 of them, by at most 0.8 eV. The larger ones among them had had about 50 to 65 starts on PET-MAD, where later ones have 112."], "first_starts_that_became_something_else_on_PET-MAD": {"CO* + H*": 1}, "formation_energy_eV": {"reaction": "CH4(g) + H2O(g) → COH* + 2.5 H2(g)", "rev-vdW-DF2": 2.56, "r²SCAN+rVV10": 2.83, "optB88-vdW": 2.42, "RPBE": 3.26, "range": "0.84 eV, 30% of their mean size (0.41 eV without RPBE)", "signs": "agree"}, "in_rev-vdW-DF2": {"bonded": "C to 2 Al and 1 Cu; O to 1 Al", "bonds_to_the_slab_Å": {"C1–Al(s)": [1.99, 2.02], "C1–Cu(s)": [2.18], "O2–Al(s)": [1.97]}, "own_bonds_Å": {"C1–O2": 1.56, "O2–H3": 0.98}, "bader_charge_e": -1.78, "bader_charges_e": {"C1": -1.16, "O2": -1.18, "H3": 0.56}, "work_function_eV": {"clean": 4.09, "with_it": 3.98}, "d_band_centre_of_the_bonded_atoms_when_clean_eV": -3.91, "largest_move_of_a_slab_atom_Å": 0.48, "poses_and_their_eV_above_it_on_the_structures_mesh": [["C to 2 Al and 1 Cu; O to 1 Al", 0.0], ["C to 2 Al and 2 Cu", 0.02], ["C to 2 Al and 2 Cu; O to 1 Al", 0.16]], "structure_Å": "C1 0.00 0.00 0.81; O2 1.35 -0.17 1.58; H3 1.46 0.60 2.17; Cu(s) 0.48 0.19 -1.31; Al(s) -0.89 1.71 0.21; Al(s) -0.72 -1.74 0.17; Al(s) 2.56 -0.19 0.03"}, "run_times": ["a search for a fragment's poses with the learned potential PET-MAD (118 atoms): 287 s on 16 vCPUs (AMD EPYC).", "relaxations with a learned potential, and not DFT (118 atoms): 15 s on one shared H100.", "rev-vdW-DF2 relaxation of a slab, 6 runs (115 to 118 atoms): 78 to 381 s each on 16 vCPUs (AMD EPYC, Intel Xeon).", "rev-vdW-DF2 single point on a slab, with a search for lower electronic states, 4 runs (115 to 118 atoms): 61 to 696 s each on 16 vCPUs (AMD EPYC, Intel Xeon).", "r²SCAN+rVV10 single point on a slab, with a search for lower electronic states, 2 runs (115 to 118 atoms): 171 to 290 s each on 16 vCPUs (AMD EPYC).", "optB88-vdW single point on a slab, with a search for lower electronic states, 2 runs (115 to 118 atoms): 87 to 266 s each on 16 vCPUs (Intel Xeon).", "RPBE single point on a slab, with a search for lower electronic states, 2 runs (115 to 118 atoms): 43 to 103 s each on 16 vCPUs (AMD EPYC, Intel Xeon).", "rev-vdW-DF2 force constants of an adsorbate by finite differences in the DFT code (118 atoms): 607 s on 16 vCPUs (AMD EPYC)."]}